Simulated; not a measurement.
{"formula": "BaAu2Si2", "space_group": "Fddd", "property": "Mössbauer parameters", "of": {"nucleus": "197Au"}, "method": {"name": "r²SCAN", "program": "dft", "known_error": "Those of linear gold(I) were 11 to 38% too small, and those of square-planar gold(III) up to 1.9 mm/s off, most of all where the measured one is near zero."}, "notes": ["Spin–orbit coupling is left out, which can move the gradients at and beside Au. In our tests it moved some heavy elements' by next to nothing, and Bi's in Bi₂Se₃ by over half.", "The line was fitted to shifts from −1.47 to +2.45 mm/s, so one outside that range may be further off."], "values": {"sites": {"Au": {"isomer_shift_mm_per_s": null, "quadrupole_splitting_mm_per_s": 4.11, "Vzz_1e21_V_per_m2": 37.3, "asymmetry": 0.49, "Vzz_axis": "at 77° to its shortest bond (to Si)"}}}, "structure": {"origin_choice": 2, "cell": {"a": 6.716, "b": 11.548, "c": 11.858}, "sites": [["Ba", "8a", 0.125, 0.125, 0.125], ["Au", "16f", 0.125, 0.4282, 0.125], ["Si", "16g", 0.125, 0.125, 0.5191]], "relaxed_in": "r²SCAN", "starting_structure": "a calculated one from the Alexandria database"}, "ground_state": {"method": "r²SCAN", "program": "dft", "energy_above_hull_meV_per_atom": 36, "magnetic_order": "none"}, "notes_on_the_results": {"notes": ["The parameters are for atoms at rest. Velocities are for the γ ray of 77.3 keV. The splitting has the sign of eQVzz, for the ground level's tabulated quadrupole moment Q of +547 mb (Stone, IAEA, INDC(NDS)-0833, 2021).", "At Au the isomer shift comes out as +4.59 mm/s.", "By Löwdin's projections in the DFT code, Au's d orbitals hold 9.57 electrons, and dxy + dx²−y² − (dxz + dyz)/2 − dz² is −0.10, with z along the axis of Vzz. These counts move charge from anions to cations, so they compare only between sites with like neighbours, and to about 0.03 electron. A positive imbalance makes Vzz more positive, but uneven p orbitals, which aren't counted, often outweigh it.", "The isomer shift is against a source in Pt, from the density at the nucleus by a straight line that is fitted to the measured shifts of 12 sites. It misses those by nearly a fifth of their range, so the shift isn't given as a value."]}, "run_times": {"this_property": ["r²SCAN single point with electric field gradients (10 atoms, 12×12×12 k-mesh): 3.3 min on 4 vCPUs (Intel Xeon).", "r²SCAN single point with electric field gradients on a coarser k-mesh as a check (10 atoms, 864 k-points): 2.2 min on 4 vCPUs (Intel Xeon).", "r²SCAN single point (10 atoms, 360 k-points): 35 s on 4 vCPUs (AMD EPYC).", "Together these used 25 vCPU-minutes."]}}